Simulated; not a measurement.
{"formula": "In2NCl2", "space_group": "C2/m", "property": "Bader charges", "method": {"name": "r²SCAN+rVV10, with Bader's analysis of the density", "program": "our DFT code", "known_error": "In our tests on over 100 crystals, our DFT code's and VASP's mean charges of an element differed by 0.01 e in the median, and by about 0.3 e at most, in perchlorates, where our DFT code's match a calculation with all the electrons."}, "notes": ["A Bader charge is not an oxidation state: in a salt it's usually smaller, and in an alloy it also counts how the atoms share the space.", "Our own script averages the atoms' charges, and gives any maximum of the density on a bond between two like atoms of a non-metal or metalloid to those atoms.", "The remaining notes are on the crystal's structure and ground state.", "The gap in r²SCAN+rVV10 is typically 20 to 30% too narrow, by our tests."], "caution": "The crystal's structure or ground state is in some doubt; see the notes after the results.", "values": {"mean_charges_e": {"In": 0.71, "N": -0.04, "Cl": -0.69}, "mean_basin_volumes_Å3": {"In": 28.6, "N": 16.9, "Cl": 30.8}}, "structure": {"cell": {"a": 17.684, "b": 3.896, "c": 8.013, "beta": 99.98}, "sites": [["In", "4i", 0.0923, 0, 0.179], ["In", "4i", 0.2729, 0, 0.1783], ["N", "4i", 0.4773, 0, 0.5386], ["Cl", "4i", 0.1764, 0, 0.6044], ["Cl", "4i", 0.4129, 0, 0.0883]], "relaxed_in": "r²SCAN+rVV10", "starting_structure": "a calculated one from the Alexandria database"}, "ground_state": {"method": "r²SCAN+rVV10", "program": "our DFT code", "energy_above_hull_meV_per_atom": 97, "magnetic_order": "none"}, "notes_on_the_results": {"notes": ["The remaining notes are on the crystal's structure and ground state.", "The crystal's relaxation began in space group P-1 with 10 atoms in the primitive cell, and ended within 0.03 Å of the higher symmetry of space group C2/m.", "Started from a learned potential's guess instead, DFT relaxes the crystal into another form, with space group C2/m and 26.79 Å³ per atom, which is 4 meV per atom lower."]}, "run_times": {"this_property": ["Our DFT code, r²SCAN+rVV10 single point with Bader charges (10 atoms, 160 k-points): 12 s on 16 vCPUs (Intel Xeon)."]}}